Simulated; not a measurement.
{"reaction": "Zr(iBu)4 → ZrH(iBu)3 + Me2C=CH2", "what": "β-Hydride elimination from iBu in tetraisobutylzirconium, in the gas", "ligands": {"iBu": "isobutyl"}, "about": "Each species is calculated as one uncharged molecule in vacuum, in its lowest form found, whatever its form in a real solid, liquid or vapour. Molecules are chosen to fill series, and some have never been made.", "series": ["β-Hydride elimination from iBu in M(iBu)4, in the gas", "β-Hydride elimination from X in ZrX4, in the gas", "β-Hydride elimination from iBu in Zr(iBu)Z3, in the gas"], "method": {"program": "The DFT code, in Gaussian basis sets, with all electrons and scalar relativity (X2C).", "structures": "Shapes, conformers and spins were searched with the learned potential OrbMol-v2. The lowest few of each spin were then relaxed in PBE0-D3(BJ), which also gave the harmonic vibrations. That used x2c-TZVPPall on C and H, and the energies' basis on other atoms.", "energies": "Single points on those structures, each with a search for lower electronic states, in x2c-TZVPPall (quadruple zeta from K on) with added diffuse functions, and with no counterpoise correction. Open shells are unrestricted, and so is a singlet where that lowers it. Each species has the spin that is lowest in ωB97M-V, which is the main method. ωB97M(2) is a double hybrid.", "thermal_terms": "An ideal gas at 1 bar, of rigid rotors with PBE0-D3(BJ)'s unscaled harmonic vibrations. The entropy of modes under about 100 cm⁻¹ is damped by Grimme's formula. Only one conformer counts, so entropies and free energies of floppy molecules are rough. All the methods share these terms, and the spin–orbit shift.", "charges_and_bond_orders": "Intrinsic charges and spin populations come from the DFT code's own form of intrinsic atomic orbitals, and bond orders are Wiberg–Mayer indices in similar orbitals.", "spin_orbit_coupling": "Its shift is that of self-consistent two-component PBE0, in a triple-zeta basis with spin–orbit core potentials on heavy atoms. A light degenerate radical has its first-order lowering instead, and a free F, Cl or Br atom has its hydride's shift plus that lowering (an atom's from the DFT code's built-in PBE atom)."}, "check_against_measurements": "This kind of step is unchecked, as the check had no such case. On 16 measured enthalpies of reductive elimination (of H2, CH4, SiH4 or a halogen, mostly from groups 13 and 14), ωB97M-V is off by a mean of 11 kJ/mol (3.7%), and passes the marks that were set beforehand.", "check_of_the_search": "Of 139 random reactions that were searched again, with 2.5 times the effort and other random starts, 0 of 263 species and 2 of 32 saddles came out over 4 kJ/mol lower. The largest fall in a barrier was 41 kJ/mol (13%). The reaction enthalpies moved by a mean of 0.1 kJ/mol (0.04%). That leaves out 1 whose repeat hadn't ended.", "products_less_reactants": {"enthalpy_at_298_K_kJ_per_mol": {"ωB97M-V": 103.0, "PBE0-D3(BJ)": 106.4, "r²SCAN-D4": 101.9, "ωB97M(2)": 100.8}, "agreement": "The 4 values agree on its sign. They span 6 kJ/mol, or 5% of ωB97M-V's.", "its_parts_kJ_per_mol": {"ωB97M-V electronic energy": 118.5, "spin–orbit shift": 0.1, "PBE0-D3(BJ) zero-point energy": -13.8, "heating to 298 K": -1.9}, "PBE0-D3(BJ)_entropy_at_298_K_J_per_mol_K": 165, "ωB97M-V_Gibbs_energy_at_1_bar_kJ_per_mol": {"298 K": 54, "500 K": 17, "700 K": -21}, "D3(BJ)_dispersion's_part_of_PBE0's_value_kJ_per_mol": 16.9}, "barrier": {"path": "One step, in the reactant's spin, in which a hydrogen moves from the ligand's β carbon to the centre, through a four-membered ring. No other mechanism was searched, and one may be faster.", "search": "It's the lowest found in 48 tries with the learned potential OrbMol-v2, refined in PBE0-D3(BJ). It was followed downhill to both sides in PBE0-D3(BJ) too. ", "check_against_measurements": "This reaction counts as unchecked, as the check had too few cases like it. A check on 9 measured activation energies (of β-hydride elimination from alkyls of B, Al and Ga, and of the decay of SiH4, Si2H6 and GeH4) missed its marks, as only 5 gave a saddle in PBE0. With ωB97M-V added for such saddles, 9 of the same cases give one, and ωB97M-V is off by a mean of 10 kJ/mol (6.3%), and most on Si2H6, whose saddle lies under its products. Its changes between like molecules are 83% off, and too few are clear for a verdict.", "notes": ["In enthalpy the saddle lies below the separate products, so parting those takes more than this barrier."], "from_the_separate_reactants_to_the_saddle_without_tunnelling": {"enthalpy_at_298_K_kJ_per_mol": {"ωB97M-V": 93.6, "PBE0-D3(BJ)": 99.0, "r²SCAN-D4": 92.2, "ωB97M(2)": 95.8}, "agreement": "The 4 values agree on its sign. They span 7 kJ/mol, or 7% of ωB97M-V's.", "its_parts_kJ_per_mol": {"ωB97M-V electronic energy": 105.7, "spin–orbit shift": 0.0, "PBE0-D3(BJ) zero-point energy": -10.8, "heating to 298 K": -1.4}, "PBE0-D3(BJ)_entropy_at_298_K_J_per_mol_K": -9, "ωB97M-V_Gibbs_energy_at_1_bar_kJ_per_mol": {"298 K": 96, "500 K": 97, "700 K": 97}, "D3(BJ)_dispersion's_part_of_PBE0's_value_kJ_per_mol": -1.0}, "saddle_in_PBE0-D3(BJ)": {"imaginary_wavenumber_cm⁻¹": 79, "breaking": [{"bond": "C–H", "length_Å": 2.103, "order": 0.1}, {"bond": "Zr–C", "length_Å": 2.537, "order": 0.28}], "forming": [{"bond": "Zr–H", "length_Å": 1.865, "order": 0.71}], "moving_hydrogen's_intrinsic_charge_e": -0.26, "centre's_intrinsic_charge_e": 1.33, "atoms_Å": "Zr 0.000 0.000 0.000; C 0.221 1.223 3.455; C -0.896 0.749 2.579; C -1.724 -0.378 3.115; C -1.341 1.505 1.541; H 0.834 0.393 3.803; H 0.859 1.944 2.945; H -0.210 1.717 4.333; H 0.426 -0.632 1.702; H -2.308 -0.008 3.965; H -2.424 -0.758 2.370; H -1.100 -1.198 3.466; H -2.292 1.290 1.063; H -0.863 2.446 1.292; C 0.904 1.337 -3.257; C 1.753 1.787 -2.075; C 2.463 3.095 -2.408; C 0.904 1.897 -0.808; H 0.105 2.058 -3.451; H 0.429 0.367 -3.079; H 1.501 1.244 -4.167; H 2.529 1.028 -1.913; H 1.732 3.888 -2.590; H 3.101 3.415 -1.582; H 3.087 3.000 -3.301; H 0.116 2.648 -0.975; H 1.518 2.294 0.019; C -2.872 1.048 -2.076; C -3.093 -0.222 -1.265; C -4.109 -1.122 -1.961; C -1.774 -0.939 -0.993; H -2.207 1.748 -1.563; H -2.411 0.809 -3.039; H -3.812 1.567 -2.276; H -3.532 0.069 -0.301; H -4.297 -2.026 -1.378; H -5.064 -0.612 -2.115; H -3.732 -1.432 -2.940; H -1.371 -1.320 -1.948; H -1.954 -1.845 -0.387; C 4.076 -1.817 -0.980; C 3.066 -1.222 -0.003; C 3.273 -1.798 1.389; C 1.630 -1.427 -0.473; H 5.104 -1.651 -0.647; H 3.967 -1.379 -1.975; H 3.922 -2.896 -1.074; H 3.270 -0.143 0.051; H 3.115 -2.881 1.378; H 4.288 -1.612 1.749; H 2.563 -1.370 2.098; H 1.570 -1.245 -1.569; H 1.324 -2.472 -0.334"}}, "rates": {"method": "Transition-state theory for this one path, with no tunnelling or recrossing. It's capped where the step or its reverse would outrun the collisions of hard spheres 5 Å across. It's the forward rate alone, in the high-pressure limit, so a small molecule at a reactor's pressure can be far slower, and a surface far faster. The rates aren't checked against measurements, and an error of 10 kJ/mol changes one 8-fold at 300 °C. The methods share their entropies, whose error can be tenfold too, and isn't in the spread.", "200 °C": {"log10_of_the_rate_per_s": {"ωB97M-V": 2.3, "PBE0-D3(BJ)": 1.7, "r²SCAN-D4": 2.5, "ωB97M(2)": 2.1}, "spread_across_methods_in_powers_of_ten": 0.8, "in_ωB97M-V": {"set_by": "the saddle", "ΔH_kJ_per_mol": 93, "log10_of_the_prefactor_of_exp(−ΔH/RT)_per_s": 12.6}}, "300 °C": {"log10_of_the_rate_per_s": {"ωB97M-V": 4.2, "PBE0-D3(BJ)": 3.7, "r²SCAN-D4": 4.4, "ωB97M(2)": 4.0}, "spread_across_methods_in_powers_of_ten": 0.6, "in_ωB97M-V": {"set_by": "the saddle", "ΔH_kJ_per_mol": 93, "log10_of_the_prefactor_of_exp(−ΔH/RT)_per_s": 12.7}}, "400 °C": {"log10_of_the_rate_per_s": {"ωB97M-V": 5.6, "PBE0-D3(BJ)": 5.2, "r²SCAN-D4": 5.7, "ωB97M(2)": 5.4}, "spread_across_methods_in_powers_of_ten": 0.5, "in_ωB97M-V": {"set_by": "the saddle", "ΔH_kJ_per_mol": 93, "log10_of_the_prefactor_of_exp(−ΔH/RT)_per_s": 12.8}}}, "species": [{"species": "Zr(iBu)4", "name": "tetraisobutylzirconium", "formula": "C16H36Zr", "spin": "singlet", "starts_relaxed": {"by the learned potential": 52, "by DFT, until clearly higher": 2}, "in_PBE0-D3(BJ)": {"bonds_to_the_centre": [{"ligand": "iBu", "count": 4, "distances_Å": {"Zr–C": 2.225}, "bond_order": 0.86, "relaxed_force_constant_N_per_m": 170, "ligand's_intrinsic_charge_e": -0.36}], "angles_degrees": {"C–Zr–C": [108, 109, 113]}, "centre's_charge_e": {"intrinsic": 1.43, "Bader": 2.18}, "dipole_moment_D": 0.28, "highest_filled_level_eV": -6.71, "orbital_gap_eV": 5.91, "zero_point_energy_kJ_per_mol": 1256.1, "entropy_at_298_K_J_per_mol_K": 726, "strongest_harmonic_infrared_bands_[cm⁻¹,km/mol]": [[1190, 83], [3019, 82], [3027, 256], [3088, 184], [3113, 318]], "atoms_Å": "Zr 0.000 0.000 0.000; C -0.802 0.054 4.540; C -0.486 -0.494 3.153; C -1.434 -1.636 2.809; C -0.532 0.592 2.078; H -0.739 -0.725 5.306; H -0.112 0.854 4.812; H -1.815 0.467 4.562; H 0.532 -0.904 3.188; H -2.463 -1.271 2.744; H -1.190 -2.102 1.849; H -1.407 -2.423 3.566; H -1.553 1.008 2.029; H 0.118 1.436 2.355; C 1.541 0.534 -3.118; C 1.905 1.603 -2.095; C 2.262 2.908 -2.798; C 0.782 1.782 -1.076; H 0.623 0.807 -3.647; H 1.375 -0.443 -2.651; H 2.329 0.404 -3.864; H 2.803 1.264 -1.562; H 1.401 3.283 -3.360; H 2.547 3.676 -2.077; H 3.090 2.775 -3.500; H -0.114 2.172 -1.592; H 1.048 2.549 -0.333; C -3.231 1.369 -0.783; C -3.182 -0.144 -0.618; C -4.337 -0.795 -1.371; C -1.826 -0.696 -1.059; H -2.469 1.875 -0.182; H -3.061 1.646 -1.828; H -4.201 1.774 -0.485; H -3.317 -0.368 0.447; H -4.330 -1.879 -1.239; H -5.305 -0.417 -1.029; H -4.255 -0.591 -2.442; H -1.673 -0.478 -2.129; H -1.813 -1.794 -0.977; C 3.835 -2.540 0.258; C 2.939 -1.322 0.065; C 3.254 -0.262 1.115; C 1.455 -1.685 0.091; H 4.894 -2.275 0.202; H 3.634 -3.298 -0.502; H 3.653 -2.994 1.236; H 3.173 -0.897 -0.919; H 2.993 -0.622 2.114; H 4.315 -0.004 1.121; H 2.701 0.668 0.942; H 1.222 -2.430 -0.683; H 1.223 -2.175 1.053"}}, {"species": "ZrH(iBu)3", "name": "hydridotriisobutylzirconium", "formula": "C12H28Zr", "spin": "singlet", "starts_relaxed": {"by the learned potential": 68, "by DFT, until clearly higher": 3}, "in_PBE0-D3(BJ)": {"bonds_to_the_centre": [{"ligand": "H", "count": 1, "distances_Å": {"Zr–H": 1.886}, "bond_order": 0.76, "relaxed_force_constant_N_per_m": 137, "ligand's_intrinsic_charge_e": -0.32}, {"ligand": "iBu", "count": 3, "distances_Å": {"Zr–C": 2.209}, "bond_order": 0.83, "relaxed_force_constant_N_per_m": 187, "ligand's_intrinsic_charge_e": -0.28}], "angles_degrees": {"C–Zr–C": [111, 112, 113], "C–Zr–H": [90, 113, 116]}, "centre's_charge_e": {"intrinsic": 1.15, "Bader": 2.07}, "dipole_moment_D": 1.94, "highest_filled_level_eV": -6.4, "orbital_gap_eV": 5.99, "zero_point_energy_kJ_per_mol": 959.1, "entropy_at_298_K_J_per_mol_K": 602, "strongest_harmonic_infrared_bands_[cm⁻¹,km/mol]": [[672, 144], [1548, 295], [3040, 176], [3114, 117], [3123, 137]], "atoms_Å": "Zr 0.000 0.000 0.000; H 1.399 0.869 0.920; C -2.437 -2.377 1.589; C -1.141 -2.303 0.796; C -0.713 -3.671 0.287; C -0.030 -1.577 1.546; H -2.291 -3.004 2.472; H -3.251 -2.802 0.996; H -2.748 -1.387 1.930; H -1.427 -1.738 -0.142; H -1.485 -4.130 -0.337; H 0.203 -3.604 -0.304; H -0.517 -4.333 1.134; H 0.886 -2.164 1.631; H -0.329 -1.248 2.542; C 2.983 0.070 -2.319; C 1.510 0.391 -2.105; C 0.979 1.371 -3.139; C 0.625 -0.826 -1.955; H 3.596 0.975 -2.316; H 3.355 -0.592 -1.536; H 3.114 -0.434 -3.280; H 1.545 0.983 -1.124; H 1.523 2.318 -3.118; H -0.081 1.584 -2.981; H 1.079 0.939 -4.138; H -0.121 -0.930 -2.744; H 1.188 -1.757 -1.854; C -1.364 3.504 -0.648; C -1.168 2.319 0.286; C -1.374 2.696 1.745; C -1.935 1.078 -0.099; H -1.186 3.224 -1.688; H -0.692 4.329 -0.399; H -2.392 3.864 -0.572; H -0.036 2.127 0.242; H -2.410 3.005 1.904; H -0.716 3.513 2.045; H -1.172 1.849 2.405; H -2.342 1.111 -1.113; H -2.722 0.814 0.607"}}, {"species": "Me2C=CH2", "name": "isobutene", "formula": "C4H8", "smiles": "C=C(C)C", "spin": "singlet"}], "run_times": ["search over shapes, conformers and spins, with the learned potential OrbMol-v2, 3 runs (12 to 53 atoms): 18 to 1,082 s each on 4 vCPUs (AMD EPYC, Intel Xeon).", "PBE0-D3(BJ) relaxations and vibrations, in the DFT code (53 atoms): 707 s on 32 vCPUs (Intel Xeon).", "single points in four functionals, with PBE0's charges and bond orders, in the DFT code, 2 runs (53 atoms): 324 to 359 s each on 32 vCPUs (AMD EPYC).", "PBE0-D3(BJ) relaxations and vibrations, in the DFT code (41 atoms): 664 s on 16 vCPUs (AMD EPYC).", "single points in four functionals, with PBE0's charges and bond orders, in the DFT code (41 atoms): 692 s on 16 vCPUs (Intel Xeon).", "PBE0-D3(BJ) relaxations and vibrations, in the DFT code (12 atoms): 16 s on 4 vCPUs (AMD EPYC).", "single points in four functionals, with PBE0's charges and bond orders, in the DFT code (12 atoms): 53 s on 4 vCPUs (AMD EPYC).", "PBE0 single points without and with spin–orbit coupling, in the DFT code, 3 runs (41 to 53 atoms): 40 to 72 s each on 16 vCPUs (AMD EPYC).", "PBE0 single points without and with spin–orbit coupling, in the DFT code (12 atoms): 4 s on 4 vCPUs (AMD EPYC).", "search for the saddle point, with the learned potential OrbMol-v2 (53 atoms): 2,897 s on 4 vCPUs (AMD EPYC).", "PBE0-D3(BJ) saddle search and vibrations, in the DFT code (53 atoms): 1,706 s on 32 vCPUs (Intel Xeon)."]}